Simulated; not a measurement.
{"formula": "Au4InBi2Sb", "space_group": "I4/mmm", "property": "band gap", "method": {"name": "HSE06, without phonons or spin–orbit coupling, but for the values that name the coupling", "program": "dft", "known_error": "In our tests HSE06 closed several narrow gaps, of up to 0.3 eV, and an optical one of 0.75 eV. A zero can also be false where the real crystal has a lower symmetry."}, "structure": {"cell": {"a": 5.766, "c": 11.496}, "sites": [["Au", "4c", 0, 0.5, 0], ["Au", "4e", 0, 0, 0.2454], ["In", "2a", 0, 0, 0], ["Bi", "4d", 0, 0.5, 0.25], ["Sb", "2b", 0, 0, 0.5]], "relaxed_in": "r²SCAN+rVV10", "starting_structure": "a calculated one from the Alexandria database"}, "values": {"band_gap_eV": 0.0, "band_gap_with_spin_orbit_eV": 0.0}, "ground_state": {"method": "r²SCAN+rVV10", "program": "dft", "energy_above_hull_meV_per_atom": 63, "band_gap_eV": 0.0, "band_gap_with_spin_orbit_eV": 0.0, "magnetic_order": "none"}, "notes_on_the_results": {"notes": ["When HSE06 is made self-consistent with spin–orbit coupling, there is still no gap.", "The remaining notes are on the crystal's structure and ground state.", "The crystal's relaxation began in space group Fmmm with 8 atoms in the primitive cell, and ended within 0.03 Å of the higher symmetry of space group I4/mmm."]}, "run_times": {"this_property": ["HSE06 single point with band energies (8 atoms, 75 k-points, bands at 7 k-points): 29 s on 16 vCPUs (AMD EPYC).", "r²SCAN+SOC single point with band energies (8 atoms, 128 k-points, with a search for the band edges over many further k-points): 25 s on 16 vCPUs (AMD EPYC).", "HSE06+SOC single point with band energies (8 atoms, 75 k-points, bands at 5 k-points): 7.7 min on 32 vCPUs (Intel Xeon).", "r²SCAN single point, 2 runs (8 atoms): 8 s (4×4×4 k-mesh) and 21 s (432 k-points) on 4 vCPUs (AMD EPYC).", "r²SCAN single point with band energies (8 atoms, 245 k-points, bands at 183 k-points): 15 s on 16 vCPUs (AMD EPYC).", "Together these used 4.5 vCPU-hours."]}}